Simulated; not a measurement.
{"formula": "BiSnF5", "space_group": "C2/c", "property": "relaxed structure and formation energy", "method": {"name": "r²SCAN", "program": "dft", "known_error": "On oxides and halides in our tests, it missed measured formation enthalpies by 0.07 eV per atom and volumes by 1% on average. Its competing phases and elements may have used any of our builds. Put on one zero, their energies agreed within 0.13 meV per atom in nine of ten, but about one magnetic run in fifty ended in another state."}, "notes": ["A learned potential took the relaxation's first steps, and DFT finished it. No distortion of lower symmetry was looked for, except any that an order of spins or orbitals brings, so the crystal may be unstable against one.", "The values with spin–orbit coupling rest on a further run, with no atom moved. All the others leave it out. In our tests on four compounds of Pb, formation energies lay 0.12 eV per atom below measured enthalpies on average without the coupling, and 0.03 below with it.", "The hull is built from a list of measured and predicted phases of these elements, in the same method. Most of those were relaxed by a learned potential and then loosely by DFT, which in a few left the potential's cell as it was.", "Without spin–orbit coupling, which lowers free atoms of Tl, Pb, Bi and Po, the cohesive energy is too high.", "A label such as F1 counts that element's sites, in the structure's order.", "The formation energy is relative to rhombohedral Bi, grey Sn and F₂ molecules.", "Our list of phases has no other structure of this formula, so none was compared.", "Without spin–orbit coupling, the gap in r²SCAN of a compound of Pb, Bi or Po can be far wider than the real one, as it is in PbTe and Bi₂Te₃.", "With spin–orbit coupling a gap in r²SCAN is usually too narrow, so it needn't be nearer the real one than the gap without."], "structure": {"cell": {"a": 9.002, "b": 7.538, "c": 8.737, "beta": 109.06}, "sites": [["Bi", "4a", 0, 0, 0], ["Sn", "4e", 0, 0.4839, 0.25], ["F", "4e", 0, 0.9211, 0.25], ["F", "8f", 0.0535, 0.2822, 0.108], ["F", "8f", 0.256, 0.07, 0.5847]], "relaxed_in": "r²SCAN", "before_relaxation": {"source": "a calculated one from the Alexandria database", "space_group": "C2/c", "cell": {"a": 9.842, "b": 7.588, "c": 8.807, "beta": 113.88}, "sites": [["Bi", "4a", 0, 0, 0], ["Sn", "4e", 0, 0.4953, 0.25], ["F", "4e", 0, 0.9154, 0.25], ["F", "8f", 0.0215, 0.2913, 0.086], ["F", "8f", 0.2484, 0.0371, 0.6077]]}}, "values": {"formation_energy_eV_per_atom": -2.43, "energy_above_hull_meV_per_atom": 93, "cohesive_energy_eV_per_atom": 3.85, "band_gap_eV": 3.54, "gap_is_direct": false, "least_direct_gap_eV": 3.59, "density_g_per_cm3": 5.01, "volume_Å3_per_atom": 20.01, "magnetic_order": "none", "formation_energy_with_spin_orbit_eV_per_atom": -2.34, "band_gap_with_spin_orbit_eV": 2.72, "least_direct_gap_with_spin_orbit_eV": 2.73, "dimensions_of_bonding": 3, "is_polar": false, "nearest_neighbours_Å": {"Sn–F": 2.11, "Bi–F": 2.24}, "neighbours": {"Bi": "6 F (2 at 2.24, 2 at 2.26 and 2 at 2.31 Å) [BiF₆ octahedron, angles 85 to 95°]", "Sn": "4 F (2 at 2.11 and 2 at 2.24 Å) [SnF₄, all to one side, with angles of 82, 83, 88 and 159°]", "F1": "2 Bi at 2.26 Å (150° apart)", "F2": "1 Sn at 2.11 Å and 1 Bi at 2.31 Å (Sn–F–Bi 147°)", "F3": "1 Sn at 2.24 Å and 1 Bi at 2.24 Å (Sn–F–Bi 149°)"}, "lowest_mixture_of_other_formulas": [{"formula": "BiF3", "space_group": "Pnma", "share_of_atoms": 0.571, "formation_energy_eV_per_atom": -2.612}, {"formula": "SnF2", "space_group": "Pbcn", "share_of_atoms": 0.429, "formation_energy_eV_per_atom": -2.406, "structure_is_from": "our own calculations"}], "energy_above_that_mixture_meV_per_atom": 93}, "notes_on_the_results": {"notes": ["Through its 6 F, Bi shares corners with 2 Bi (Bi–F–Bi 150°) and 4 Sn. Through its 4 F, Sn shares corners with 4 Bi.", "The SnF₂ in the mixture lies 4 meV per atom below a measured form, which is in space group C2/c (COD 1523455).", "No moments survive from a start with parallel spins.", "The band gap is indirect, from a point near k = (0.27, 0, −0.57) to the zone-boundary point k = (1, 0, 0). The least direct gap lies at Γ. Here k is in the reciprocal axes of the conventional cell."]}, "run_times": {"relaxation_and_ground_state": ["The learned potential PET-MAD, first guess at the structure, which DFT may not use (14 atoms): 15 s on 4 vCPUs (AMD EPYC).", "r²SCAN single point, 2 runs (14 atoms): 8 s (30 k-points) and 12 s (36 k-points, spin-polarised) on 4 vCPUs (AMD EPYC).", "r²SCAN single point (14 atoms, 147 k-points): 6 s on 16 vCPUs (AMD EPYC).", "r²SCAN relaxation, 2 runs (14 atoms, 36 k-points): 5 s (2 steps) and 9 s (8 steps) on 16 vCPUs (AMD EPYC).", "r²SCAN single point with band energies, 2 runs (14 atoms, 36 k-points): 6 s (bands at 51 k-points) and 10 s (bands at 75 k-points) on 16 vCPUs (AMD EPYC).", "r²SCAN single point with band energies (14 atoms, 36 k-points, bands at 15 k-points): 10 s on 4 vCPUs (AMD EPYC).", "r²SCAN+SOC single point with band energies, 2 runs (14 atoms, 30 k-points): 11 s (bands at 9 k-points) and 15 s (with a search for the band edges over many further k-points) on 16 vCPUs (AMD EPYC).", "Together these used 20 vCPU-minutes."]}}